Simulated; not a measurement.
{"formula": "FeNiPd6", "space_group": "P4/mmm", "property": "plasma frequency and Fermi velocity", "method": {"name": "r²SCAN", "program": "The DFT code and BoltzTraP2 26.3.1", "known_error": "In our tests on 28 metals, its plasma frequencies missed the measured ones by 13% in the median and were mostly too high, most of all in the magnets Fe and FeSn, at 1.7 and 2.6 times the measured."}, "notes": ["BoltzTraP2 interpolated the bands from 1125 irreducible k-points. The sums over the Fermi surface are at 300 K, without spin–orbit coupling. The plasma frequency is Drude's, unscreened. All electrons are taken to have one mean free path λ, which isn't calculated. Correlations that make electrons heavier are left out.", "These are the figures of the magnetic order that is given, and can change much with that order.", "The remaining notes are on the crystal's structure and ground state.", "r²SCAN puts the magnetic metals Cr, Fe and Co too low in energy beside many of their compounds, so one that has been made can seem unstable, most of all where that element is among its competing phases.", "r²SCAN can give a metal moments that are too large, or that the real one lacks, and can choose the wrong order."], "values": {"plasma_frequency_eV": 5.59, "rms_fermi_velocity_1e5_m_per_s": 4.52, "resistivity_times_mean_free_path_1e-16_ohm_m2": 10.0, "lowest_plasma_frequency_eV": 5.48, "highest_plasma_frequency_eV": 5.65, "resistivity_times_mean_free_path_along_best_axis_1e-16_ohm_m2": 9.77, "resistivity_times_mean_free_path_along_worst_axis_1e-16_ohm_m2": 10.5, "spin_polarisation_of_current_percent": 55}, "structure": {"cell": {"a": 5.457, "c": 3.833}, "sites": [["Fe", "1a", 0, 0, 0], ["Ni", "1c", 0.5, 0.5, 0], ["Pd", "2f", 0, 0.5, 0], ["Pd", "4k", 0.2491, 0.2491, 0.5]], "relaxed_in": "r²SCAN", "starting_structure": "a calculated one from the Alexandria database"}, "ground_state": {"method": "r²SCAN", "program": "dft", "energy_above_hull_meV_per_atom": 45, "magnetic_order": "ferromagnetic"}, "notes_on_the_results": {"notes": ["The plasma frequency is 5.65 eV in the ab plane and 5.48 along c, with a root mean square of 5.59.", "The resistivity times λ is 9.77 × 10⁻¹⁶ Ω m² in the ab plane and 10.5 along c, with a harmonic mean of 10.0.", "The mean plasma frequency is 4.92 eV for the majority spin and 2.66 eV for the minority spin, which add in squares. In these sums the two spins have 0.14 and 0.70 states per eV and atom, with root-mean-square velocities of 9.65 and 2.36 × 10⁵ m/s. With one relaxation time, the current's spin polarisation is 55%, in favour of the majority spin."]}, "run_times": {"this_property": ["r²SCAN single point with band energies, 9 runs (8 atoms, 784 k-points, spin-polarised): from 35 s (bands at 180 k-points) to 1.8 min (bands at 320 k-points) on 16 vCPUs (Intel Xeon), summing to 10 min.", "BoltzTraP2, band interpolation and Boltzmann transport, 4 runs (8 atoms): from 35 s (17 bands, 440 irreducible k-points) to 37 s (17 bands, 1,125 irreducible k-points) on 4 vCPUs (AMD EPYC), summing to 2.4 min.", "Together these used 2.9 vCPU-hours."]}}